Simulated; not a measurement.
{"formula": "AgMn7O12", "space_group": "Im-3", "property": "magnetic ground state among collinear orders", "method": {"name": "r²SCAN+U (U = 1.7 eV on Mn)", "program": "dft", "known_error": "On oxides and halides with a U in our tests, it told rightly whether a magnet has a net moment or is an antiferromagnet in 158 of 184, missed measured ordered moments by 0.3 μB on average, and gave an order to 10 of 11 that really have none. Its competing phases and elements may have used any of our builds. Put on one zero, their energies agreed within 0.13 meV per atom in nine of ten, but about one magnetic run in fifty ended in another state."}, "notes": ["The moments are spins alone, and a site's is that within a sphere whose radius is about 0.4 of its atom's shortest bond.", "A label such as Mn1 counts that element's sites, in the structure's order.", "The polarisation is averaged over about 0.1 eV."], "caution": "Some of these results are doubtful; see the notes after them.", "values": {"magnetic_order": "ferromagnetic", "kind_of_order_is_decided_in_this_method": false, "net_moment_μB_per_formula_unit": 26.0, "magnetisation_T": 1.53, "site_moments_μB": {"Mn1": 3.42, "Mn2": 3.18, "O": -0.05}, "spin_polarisation_at_fermi_level_percent": 100, "whole_band_gap_of_the_insulating_spin_eV": 2.74, "list_of_orders": [{"order": "parallel spins", "energy_meV_per_magnetic_atom": 0}, {"order": "spins opposed in 1/3 of the Mn1–Mn2 pairs at 3.18 Å and none of the Mn2–Mn2 pairs at 3.67 Å", "energy_meV_per_magnetic_atom": 15.3}, {"order": "spins opposed in half of the Mn1–Mn2 pairs at 3.18 Å and 1/3 of the Mn2–Mn2 pairs at 3.67 Å", "energy_meV_per_magnetic_atom": 46}, {"order": "spins opposed in all of the Mn1–Mn2 pairs at 3.18 Å and none of the Mn2–Mn2 pairs at 3.67 Å", "energy_meV_per_magnetic_atom": 77}]}, "structure": {"cell": {"a": 7.348}, "sites": [["Ag", "2a", 0, 0, 0], ["Mn", "6b", 0, 0.5, 0.5], ["Mn", "8c", 0.25, 0.25, 0.25], ["O", "24g", 0, 0.1847, 0.3143]], "relaxed_in": "r²SCAN+U (U = 1.7 eV on Mn)", "starting_structure": "a calculated one from the Alexandria database"}, "ground_state": {"method": "r²SCAN+U", "program": "dft", "energy_above_hull_meV_per_atom": 33}, "notes_on_the_results": {"notes": ["By their coarse meshes of k-points, the list's energies can be several meV off.", "This is the lowest state found from 13 collinear starts. The list's distances and energies, per Mn, are from rougher runs with fewer k-points, on the structure relaxed from parallel spins. The list leaves out further states, from +54 up.", "The Mn ions lie on a symmetry axis and, by a rough count from the net moment, may have their d level partly filled, and no run started from a Jahn–Teller distortion that alternates from ion to ion. So r²SCAN+U could have missed a gap that needs such a distortion, or an order of the orbitals or charges.", "The electrons with a U may settle in several states, and this is the lowest that a search found in this cell.", "It is a half-metal, with its gap in the minority spin.", "The crystal comes out as a metal with its U, which suits insulators: a U favours moments, and an order of charges or orbitals that would open a gap can be missed."]}}